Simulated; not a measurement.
{"material": "amorphous Si₅₅Ge₄₅ oxide", "nominal_atomic_percent": {"Ge": 15.0, "O": 66.67, "Si": 18.33}, "how_its_cells_were_made": "The learned potential PET-MAD-S 1.6 cooled 6 melts of about 100 atoms (starting temperature 3700 to 4300 K) at 82 to 94 K/ps, with its pressure corrected to DFT's, to 45% of their starting temperature, and then to 300 K in a few ps. VASP, in r²SCAN+rVV10 without spin, then relaxed each glass's atoms and volume at 0 K. Springs kept the hot anions from pairing. So fast a quench leaves more disorder than a real glass has, and the composition may really crystallise or unmix.", "cell": "Number 2 of 6. One cell's values scatter about the glass's.", "atoms_in_the_cell": {"Ge": 15, "O": 66, "Si": 18}, "structure": {"method": "A learned potential's quench, last relaxed in r²SCAN+rVV10 by our DFT code.", "cubic_cell_side_angstrom": 11.381, "positions_angstrom": {"Ge": [[7.03, 8.18, 1.17], [4.88, 9.03, 11.06], [6.53, 0.49, 6.83], [0.09, 6.17, 2.65], [4.28, 7.34, 4.49], [7.16, 2.65, 9.32], [3.4, 3.45, 1.11], [3.93, 0.18, 4.91], [7.74, 5.42, 10.76], [1.71, 10.13, 6.86], [1.66, 6.35, 9.54], [5.32, 4.47, 5.57], [9.98, 6.34, 8.5], [2.93, 2.83, 6.12], [10.87, 1.69, 2.93]], "O": [[8.71, 6.41, 9.69], [3.05, 3.11, 2.78], [6.66, 9.08, 11.06], [0.64, 9.24, 5.8], [0.1, 6.93, 9.1], [1.45, 9.67, 3.41], [4.78, 8.02, 7.33], [6.72, 4.34, 9.74], [10.33, 9.84, 2.73], [7.25, 7.81, 6.43], [4.55, 6.0, 5.55], [4.6, 2.45, 0.37], [8.94, 6.08, 5.26], [9.87, 2.48, 1.75], [9.17, 3.49, 5.99], [6.04, 0.47, 1.54], [2.51, 7.55, 1.84], [10.32, 4.71, 7.98], [8.04, 10.61, 3.71], [1.52, 5.18, 2.86], [2.23, 4.1, 5.14], [9.18, 8.61, 4.81], [2.21, 8.92, 7.98], [4.19, 9.13, 9.52], [2.62, 7.75, 4.8], [3.12, 6.64, 8.64], [2.78, 1.49, 4.98], [0.99, 0.06, 7.76], [2.17, 2.43, 7.6], [11.11, 4.05, 11.36], [9.91, 1.02, 4.21], [7.34, 1.71, 3.87], [4.24, 10.98, 3.3], [6.3, 1.59, 8.17], [8.11, 0.57, 6.08], [7.96, 4.23, 3.76], [5.95, 9.19, 2.24], [8.4, 8.29, 2.25], [10.18, 5.05, 2.34], [9.69, 7.52, 7.26], [5.32, 8.69, 4.93], [0.91, 9.55, 0.9], [6.26, 10.17, 7.12], [6.92, 4.67, 6.21], [5.36, 0.88, 5.6], [5.45, 3.62, 4.04], [4.66, 6.68, 2.92], [4.16, 10.25, 0.72], [6.99, 1.75, 10.81], [0.07, 7.06, 1.15], [3.23, 10.41, 6.01], [4.67, 7.43, 0.36], [10.93, 2.19, 7.26], [0.62, 2.14, 9.61], [1.68, 4.63, 9.76], [1.97, 7.58, 10.75], [8.76, 2.7, 8.62], [0.5, 0.49, 2.17], [1.99, 2.86, 0.3], [0.49, 2.87, 3.68], [7.14, 6.48, 0.65], [0.14, 7.34, 3.96], [6.65, 3.04, 1.76], [3.66, 5.17, 0.91], [8.61, 4.24, 0.3], [4.46, 3.43, 6.66]], "Si": [[6.84, 3.14, 3.35], [1.34, 7.99, 0.78], [8.36, 0.64, 4.47], [3.84, 6.66, 1.52], [0.98, 3.41, 10.57], [0.83, 1.66, 8.07], [5.13, 10.58, 2.0], [9.96, 3.98, 1.12], [9.76, 3.27, 7.48], [3.58, 8.17, 8.37], [1.22, 8.46, 4.48], [8.27, 4.63, 5.29], [1.82, 3.77, 3.6], [6.08, 1.9, 0.76], [0.44, 10.26, 2.29], [5.93, 8.73, 6.46], [8.76, 7.54, 5.94], [8.96, 9.32, 3.38]]}}, "density": {"method": "The volume that VASP's r²SCAN+rVV10 gave after the learned potential's quench.", "known_error": "It was 4% from the measured density (root mean square) in 45 oxide glasses and dense films.", "g_per_cm3": 2.99}, "thermal_conductivity": {"method": "Calculated by the harmonic theory of Allen and Feldman, in r²SCAN+rVV10 without spin, by our plane-wave PAW DFT code. That relaxed the cell's atoms again at its volume, to 0.003 eV/Å, and found its force constants by perturbation theory, at 500 eV and Γ. They were interpolated to 4×4×4 wavevectors, with the long-ranged forces of the Born charges. A mode's diffusivity sums its couplings to the others by the heat flux, and we gave that sum's delta function a Gaussian's standard deviation of 1.4 meV, which is four spacings of the lower half of the modes. The modes have Bose–Einstein statistics, and the structure is frozen at every temperature. Anharmonicity, the long free paths of sound waves, any electrons' heat and a film's interfaces are left out.", "known_error": "It usually reads low, and it failed its check on films. For about 55 bulk oxide glasses at room temperature, it gave a median 0.8 of the measured value, and 0.65 to 1.1 for eight in ten. About a quarter of those were measured as diffusivities, which we multiplied by our own heat capacities. For 19 oxide and nitride films the median was 0.8 too, but that range was 0.5 to 1.6, and it predicted the changes between one laboratory's films no better than assuming none. In–Zn and In–Ga–Zn oxides read 0.45 to 0.75, and no oxide of Hf or Zr could be checked. Other temperatures are nearly unchecked, and the cold values can be much lower still, as Si₃N₄'s was at 100 K.", "at_300_k_w_per_m_k": 0.697, "along_x_y_and_z_at_300_k_w_per_m_k": [0.659, 0.771, 0.66], "by_temperature_w_per_m_k": {"100 K": 0.412, "150 K": 0.532, "200 K": 0.607, "250 K": 0.659, "300 K": 0.697, "400 K": 0.75, "500 K": 0.784, "600 K": 0.806}}, "dielectric_response": {"method": "Perturbation theory in r²SCAN+rVV10 by our DFT code, on a shifted 2×2×2 mesh, with the ions' part from the harmonic modes at Γ. One soft mode can dominate that part in a cell.", "known_error": "These weren't themselves checked against measurements. In 356 oxide cells both constants were a median 2% above those of a method in VASP, whose static constant erred by about 25% against measured oxides. That one was 1.6 to 1.8 times too high for five of nine films with much La or Zr, and only 0.4 to 0.6 of the four highest measured constants, those of Nb₂O₅, SrTa₂O₆, LaLuO₃ and a bismuth borate.", "electronic_dielectric_constant": 2.4, "static_dielectric_constant": 4.77, "mean_born_charges_e": {"Ge": 3.27, "O": -1.64, "Si": 3.29}}, "run_times": ["r²SCAN+rVV10 relaxation, perturbation theory with a field and Allen–Feldman sums in our DFT code (99 atoms): 543 s on 16 vCPUs (AMD EPYC)."]}